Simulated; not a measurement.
{"formula": "Bi5Rh2O12", "space_group": "C2/m", "property": "electric field gradients and quadrupole couplings", "method": {"name": "r²SCAN", "program": "dft", "known_error": "In our tests on 74 crystals, 83 quadrupole couplings of various elements lay typically 10% from the measured ones, and within 25% four times in five, though small ones can be far off."}, "notes": ["The gradients are for atoms at rest. Vzz is the tensor's principal value of largest size. A coupling is the size of eQVzz/h, for the isotope's tabulated quadrupole moment Q (Stone, IAEA, INDC(NDS)-0833, 2021, and for Bi arXiv:2503.19488). A site's number counts its element's sites in the structure's order. The gradients are calculated with harder PAW data than usual, which can change the gradients at elements other than Bi by about a tenth.", "Spin–orbit coupling is left out, which can move the gradients at and beside Bi. In our tests it moved some heavy elements' by next to nothing, and Bi's in Bi₂Se₃ by over half."], "caution": "Some of these results are doubtful; see the notes after them.", "structure": {"cell": {"a": 12.602, "b": 6.037, "c": 7.364, "beta": 106.76}, "sites": [["Bi", "2a", 0, 0, 0], ["Bi", "4i", 0.3043, 0, 0.6601], ["Bi", "4i", 0.3067, 0, 0.1446], ["Rh", "4h", 0, 0.2466, 0.5], ["O", "4i", 0.001, 0, 0.3239], ["O", "4i", 0.4975, 0, 0.6801], ["O", "8j", 0.1548, 0.25, 0.0807], ["O", "8j", 0.1627, 0.2624, 0.582]], "relaxed_in": "r²SCAN", "starting_structure": "a calculated one from the Alexandria database"}, "values": {"sites": {"Bi1": {"Vzz_1e21_V_per_m2": -12.6, "asymmetry": 0.62, "Vzz_axis": "at 87° to its shortest bond (to O)", "isotope": "209Bi", "quadrupole_coupling_size_MHz": 129, "highest_NQR_line_MHz": 20.8}, "Bi2": {"Vzz_1e21_V_per_m2": 2.97, "asymmetry": 0.65, "Vzz_axis": "at 59° to its shortest bond (to O)", "isotope": "209Bi", "quadrupole_coupling_size_MHz": 30.3, "highest_NQR_line_MHz": 4.88}, "Bi3": {"Vzz_1e21_V_per_m2": 2.71, "asymmetry": 0.93, "Vzz_axis": "at 40° to its shortest bond (to O)", "isotope": "209Bi", "quadrupole_coupling_size_MHz": 27.6, "highest_NQR_line_MHz": 4.26}, "Rh": {"Vzz_1e21_V_per_m2": -5.12, "asymmetry": 0.58}, "O1": {"Vzz_1e21_V_per_m2": -9.33, "asymmetry": 0.05, "isotope": "17O", "quadrupole_coupling_size_MHz": 5.78, "highest_NQR_line_MHz": 1.73}, "O2": {"Vzz_1e21_V_per_m2": -3.31, "asymmetry": 0.22, "isotope": "17O", "quadrupole_coupling_size_MHz": 2.05, "highest_NQR_line_MHz": 0.609}, "O3": {"Vzz_1e21_V_per_m2": 1.86, "asymmetry": 0.82, "isotope": "17O", "quadrupole_coupling_size_MHz": 1.15, "highest_NQR_line_MHz": 0.314}, "O4": {"Vzz_1e21_V_per_m2": 4.62, "asymmetry": 0.35, "isotope": "17O", "quadrupole_coupling_size_MHz": 2.86, "highest_NQR_line_MHz": 0.838}}}, "ground_state": {"method": "r²SCAN", "program": "dft", "energy_above_hull_meV_per_atom": 36, "magnetic_order": "none"}, "notes_on_the_results": {"notes": ["By Löwdin's projections, Bi1's p orbital along the axis of Vzz holds 0.56 electrons, and the two across it 0.51 each on average; Bi2's p orbital along the axis of Vzz holds 0.52 electrons, and the two across it 0.54 each on average; Bi3's p orbital along the axis of Vzz holds 0.52 electrons, and the two across it 0.54 each on average. These counts move charge from anions to cations, so they compare only between sites with like neighbours, and to about 0.03 electron. In our tests an imbalance of under 0.2 electron followed the gradient poorly.", "At Rh, O1, O2, O3 and O4, a coarser mesh of k-points may change the gradient by up to a quarter, or by 0.04 × 10²¹ V/m² where it is small.", "Where the asymmetry is near 1, Vzz's sign and axis say little."]}, "run_times": {"this_property": ["r²SCAN single point with electric field gradients, 2 runs (19 atoms, 800 eV cutoff): 40 s (360 k-points) and 93 s (768 k-points) on 16 vCPUs (AMD EPYC).", "r²SCAN single point (19 atoms, 360 k-points): 20 s on 16 vCPUs (AMD EPYC).", "Together these used 41 vCPU-minutes."]}}